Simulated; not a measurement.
{"formula": "TlMnP3O9", "space_group": "Pnma", "property": "Bader charges", "method": {"name": "r²SCAN+U (U = 1.7 eV on Mn), with Bader's analysis of the density", "program": "our DFT code", "known_error": "In our tests on over 100 crystals, our DFT code's and VASP's mean charges of an element differed by 0.01 e in the median, and by about 0.3 e at most, in perchlorates, where our DFT code's match a calculation with all the electrons."}, "notes": ["Sites are numbered by element in the order of the structure's list, and are given only where an element's atoms differ by 0.05 e or more.", "A Bader charge is not an oxidation state: in a salt it's usually smaller, and in an alloy it also counts how the atoms share the space.", "Our own script averages the atoms' charges, and gives any maximum of the density on a bond between two like atoms of a non-metal or metalloid to those atoms.", "The values leave out spin–orbit coupling.", "The remaining notes are on the crystal's structure and ground state.", "In our tests on oxides of divalent Mn or Ni, the gap in r²SCAN with a U was mostly too narrow, by up to 1.8 eV.", "With spin–orbit coupling a gap in r²SCAN+U is usually too narrow, so it needn't be nearer the real one than the gap without.", "r²SCAN+U can choose the wrong magnetic order, or give one to a crystal that really has none."], "caution": "The crystal's structure or ground state is in some doubt; see the notes after the results.", "structure": {"cell": {"a": 9.478, "b": 7.361, "c": 12.226}, "sites": [["Tl", "4c", 0.0896, 0.25, 0.0777], ["Mn", "4c", 0.4861, 0.25, 0.7176], ["P", "4c", 0.205, 0.25, 0.5447], ["P", "8d", 0.2466, 0.0472, 0.3493], ["O", "4c", 0.1031, 0.25, 0.6353], ["O", "4c", 0.2896, 0.25, 0.3117], ["O", "4c", 0.3607, 0.25, 0.5657], ["O", "8d", 0.118, 0.051, 0.8698], ["O", "8d", 0.143, 0.5265, 0.2703], ["O", "8d", 0.169, 0.0819, 0.4643]], "relaxed_in": "r²SCAN+U (U = 1.7 eV on Mn)", "starting_structure": "a calculated one from the Materials Project"}, "values": {"mean_charges_e": {"Tl": 0.87, "Mn": 1.66, "P": 3.86, "O": -1.57}, "charges_of_unlike_sites_e": {"O1": -1.55, "O2": -1.62, "O3": -1.55, "O4": -1.55, "O5": -1.55, "O6": -1.6}, "mean_basin_volumes_Å3": {"Tl": 30.5, "Mn": 10.0, "P": 3.0, "O": 16.5}}, "ground_state": {"method": "r²SCAN+U", "program": "our DFT code", "energy_above_hull_meV_per_atom": 0, "magnetic_order": "antiferromagnetic", "kind_of_order_is_decided_in_this_method": false}, "notes_on_the_results": {"notes": ["The basins leave out 7% of the cell, where the density is under 0.001 electrons per bohr³.", "The remaining notes are on the crystal's structure and ground state.", "The magnetic order is undecided, since the lowest states are too close to rank with confidence.", "The ground state's band edges weren't searched for again with spin–orbit coupling, so its gap with that may be too wide."]}, "run_times": {"this_property": ["Our DFT code, r²SCAN+U single point with Bader charges (56 atoms, 54 k-points, spin-polarised): 2.4 min on 16 vCPUs (AMD EPYC)."]}}